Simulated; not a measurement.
{"material": "amorphous Hf₀.₇B₀.₃O₁.₈₅ on monolayer WSe₂", "family": "amorphous insulators on monolayer channels", "design": {"channel": "WSe2", "host": "Hf", "guest": "B", "share": 0.3, "nitrogen": 0}, "what": "one periodic stack of amorphous Hf₀.₇B₀.₃O₁.₈₅ and monolayer WSe₂, with two interfaces", "formula": "Hf32W12B14H8O89Se24", "method": "A stack is periodic, with one perfect trigonal prismatic sheet of 12 formula units between the two faces of a film of the insulator. The film was melted and quenched alone by the learned potential PET-MAD, with every mass set to 25 u, and four hydrogens on each face, which extra anions balance (two H₂O in an oxide). Restraints kept it within 21 Å, the anions apart, and each hydrogen on an anion near its face. That potential, with D3's dispersion, laid the sheet on the film and set the stack's height. Then r²SCAN+rVV10 relaxed its atoms for up to about eight steps at Γ, and r²SCAN at one other k-point lined up the sheet and the film's middle by the potentials at their atoms. The insulator's edges are medians over 6 cells of the glass alone, which PET-MAD quenched and r²SCAN relaxed. They are from PBE0 with 1/ε∞ of exact exchange, in one snapshot of PET-MAD's zero-point and 300 K vibrations. The sheet is cut from the 2H crystal, as r²SCAN+rVV10 relaxes that. Its edges are the free sheet's in HSE06, each moved as spin–orbit coupling moves r²SCAN's. The code is our DFT code, but for the crystal, the spin–orbit shifts and the glass's ε∞, which are VASP's.", "check_against_measurements": {"summary": "This method failed its check, against 20 barriers for holes by photoemission on MoS₂ and WS₂ of one or more layers. A change of insulator was 1.31 eV off (root mean square), where 0.5 was allowed and predicting no change gives 1.28. The values were 1.0 eV off, and the worst, one each of TiO₂ and ZnO, 2.5 eV. Three changes of channel on silica were 0.95 eV off, against 0.57. Six conduction edges by internal photoemission were from 0.4 eV too low to 1.4 eV too high. These figures are from before hydrogen was tethered to the anions in the melt. The channel's gap, which the barrier for electrons subtracts, is unchecked, as are the density, the permittivity and the bonds.", "properties": {}}, "caveats": ["The barriers rest on the dipoles of the film's faces, which the potential and the assumed amount of hydrogen set, and the standard errors leave that out. The potential feels no long-range field, and nothing keeps a film unpolarised. So a stack's barriers are for the film's middle, between faces whose own can differ by 2 eV. An insulator that is grown on a sheet may meet it quite differently, and its screening of the sheet's gap isn't included.", "A stack has a gap if r²SCAN gives it over 0.3 eV at its one k-point. The others are averaged in, and the mean is unsound if they are the majority.", "By our own rule, a cell is partly crystallised if its cations' strongest Bragg peak is over half a perfect crystal's. Glassy ones have 0.15 to 0.4 of it, and some lie between.", "The hybrid's gaps of these glasses can miss those of real films by about 2 eV either way. Silica's is 9.9 eV against a measured 8.9 (Afanas'ev and Stesmans, 2000).", "The quick quench leaves defects in some films, such as molecules of water, or silicon with under four anions."], "this_stack": {"electron_barrier_ev": 2.688, "hole_barrier_ev": 2.362, "r2scan_gap_at_one_k_point_ev": 2.196}, "mean_of_all_stacks": {"electron_barrier_ev": 1.556, "hole_barrier_ev": 3.497, "percent_with_a_gap": 100.0}, "partly_crystallised": false, "strongest_bragg_peak_of_the_cations": 0.223, "closest_pair_across_without_hydrogen": {"atoms": "Se–O", "angstrom": 3.16}, "hydrogens_on_no_anion": 0, "quench_ps": 13.8, "structure_from_learned_potential": {"lattice_angstrom": [[11.424, 0.0, 0.0], [-5.712, 9.894, 0.0], [0.0, 0.0, 27.033]], "sites_fractional": [["W", 0.1931, 0.6687, 0.0692], ["Se", 0.8591, 0.3343, 0.0077], ["Se", 0.8592, 0.3352, 0.1303], ["W", 0.3591, 0.0011, 0.0697], ["Se", 0.0261, 0.668, 0.0077], ["Se", 0.0261, 0.668, 0.1307], ["W", 0.1941, 0.168, 0.0697], ["Se", 0.8589, 0.8345, 0.008], ["Se", 0.8594, 0.835, 0.1311], ["W", 0.3613, 0.5016, 0.0699], ["Se", 0.0264, 0.1673, 0.0083], ["Se", 0.0261, 0.1677, 0.1301], ["W", 0.5258, 0.8347, 0.0694], ["Se", 0.1944, 0.5005, 0.0084], ["Se", 0.1922, 0.5013, 0.1305], ["W", 0.5274, 0.335, 0.0705], ["Se", 0.193, 0.0017, 0.0079], ["Se", 0.1922, 0.0009, 0.1312], ["W", 0.6929, 0.6681, 0.0697], ["Se", 0.3626, 0.3349, 0.0094], ["Se", 0.3596, 0.3347, 0.1317], ["W", 0.8582, 0.0003, 0.0694], ["Se", 0.5267, 0.6679, 0.0081], ["Se", 0.5266, 0.669, 0.1313], ["W", 0.6923, 0.1676, 0.0695], ["Se", 0.3596, 0.8352, 0.0078], ["Se", 0.3591, 0.8344, 0.1311], ["W", 0.8591, 0.5017, 0.0692], ["Se", 0.5258, 0.1684, 0.0083], ["Se", 0.5263, 0.1671, 0.1314], ["W", 0.0258, 0.8347, 0.0694], ["Se", 0.6918, 0.501, 0.0081], ["Se", 0.6942, 0.5025, 0.1316], ["W", 0.0254, 0.3344, 0.0692], ["Se", 0.6924, 0.0011, 0.0078], ["Se", 0.6922, 0.001, 0.1308], ["O", 0.7945, 0.9628, 0.5375], ["O", 0.2402, 0.3861, 0.4339], ["O", 0.0377, 0.7786, 0.6451], ["Hf", 0.7426, 0.7813, 0.7951], ["O", 0.9295, 0.9521, 0.7897], ["O", 0.3545, 0.1844, 0.8203], ["Hf", 0.4705, 0.737, 0.7328], ["B", 0.287, 0.4203, 0.7634], ["O", 0.8887, 0.5256, 0.5888], ["O", 0.537, 0.7019, 0.8093], ["Hf", 0.0392, 0.4063, 0.3429], ["O", 0.1817, 0.5985, 0.3637], ["O", 0.1301, 0.0309, 0.7418], ["O", 0.501, 0.6907, 0.5502], ["B", 0.6671, 0.707, 0.6871], ["O", 0.0944, 0.4627, 0.5084], ["O", 0.2201, 0.9092, 0.5167], ["O", 0.9124, 0.5249, 0.6956], ["O", 0.3025, 0.5564, 0.6297], ["O", 0.9399, 0.0994, 0.6489], ["O", 0.6626, 0.9042, 0.3004], ["O", 0.9547, 0.1914, 0.5432], ["O", 0.3521, 0.7291, 0.798], ["O", 0.4175, 0.7008, 0.4454], ["O", 0.859, 0.1716, 0.2254], ["O", 0.2468, 0.7923, 0.6145], ["Hf", 0.3935, 0.7439, 0.5939], ["O", 0.5352, 0.9325, 0.4885], ["Hf", 0.1144, 0.6783, 0.6775], ["Hf", 0.6901, 0.6263, 0.4095], ["O", 0.7558, 0.1597, 0.7849], ["O", 0.6797, 0.3719, 0.6598], ["O", 0.6904, 0.6371, 0.5737], ["O", 0.5459, 0.9366, 0.6042], ["O", 0.2677, 0.6906, 0.5313], ["O", 0.2765, 0.4217, 0.8119], ["O", 0.412, 0.0505, 0.4558], ["Hf", 0.6228, 0.1251, 0.4421], ["Hf", 0.1334, 0.1483, 0.6864], ["O", 0.7062, 0.1864, 0.5963], ["O", 0.7701, 0.2907, 0.4092], ["O", 0.3129, 0.4082, 0.5347], ["O", 0.2844, 0.8444, 0.4042], ["O", 0.7562, 0.9485, 0.841], ["B", 0.6227, 0.7872, 0.3266], ["Hf", 0.323, 0.8781, 0.7648], ["O", 0.5381, 0.6623, 0.67], ["Hf", 0.5934, 0.789, 0.4863], ["O", 0.9867, 0.0193, 0.3648], ["Hf", 0.1917, 0.424, 0.8726], ["O", 0.0352, 0.1523, 0.4506], ["Hf", 0.8529, 0.6733, 0.6044], ["O", 0.6937, 0.8004, 0.7258], ["O", 0.5397, 0.9343, 0.7467], ["O", 0.6087, 0.3701, 0.5602], ["B", 0.9013, 0.1541, 0.687], ["O", 0.2366, 0.109, 0.4254], ["O", 0.7737, 0.6339, 0.782], ["O", 0.2426, 0.3176, 0.9126], ["O", 0.1273, 0.6613, 0.4648], ["O", 0.3594, 0.1023, 0.5775], ["O", 0.7916, 0.1117, 0.4757], ["O", 0.9728, 0.2293, 0.3729], ["B", 0.414, 0.6833, 0.8309], ["O", 0.3297, 0.5299, 0.7335], ["O", 0.4896, 0.7161, 0.3397], ["O", 0.0126, 0.2781, 0.8468], ["Hf", 0.4971, 0.2507, 0.6199], ["Hf", 0.1783, 0.9147, 0.5904], ["O", 0.277, 0.1674, 0.3377], ["O", 0.7491, 0.8443, 0.4367], ["B", 0.8386, 0.0919, 0.5192], ["B", 0.8473, 0.2457, 0.2634], ["O", 0.4661, 0.3038, 0.4948], ["Hf", 0.7365, 0.4991, 0.7249], ["O", 0.3973, 0.9612, 0.307], ["Hf", 0.1577, 0.223, 0.3861], ["Hf", 0.3604, 0.5674, 0.3853], ["Hf", 0.2981, 0.1135, 0.4961], ["O", 0.1818, 0.3357, 0.6533], ["O", 0.5318, 0.4523, 0.7248], ["O", 0.4207, 0.0738, 0.7408], ["O", 0.9759, 0.1678, 0.7303], ["Hf", 0.0844, 0.6939, 0.3923], ["Hf", 0.1423, 0.3174, 0.4999], ["O", 0.2686, 0.3054, 0.74], ["Hf", 0.9816, 0.0362, 0.5758], ["Hf", 0.8974, 0.1298, 0.8031], ["O", 0.6464, 0.2482, 0.4978], ["Hf", 0.6273, 0.1324, 0.7292], ["O", 0.7204, 0.7518, 0.342], ["O", 0.2154, 0.3947, 0.3408], ["O", 0.7253, 0.1929, 0.2865], ["Hf", 0.9408, 0.8445, 0.3359], ["O", 0.8099, 0.1979, 0.6852], ["O", 0.3276, 0.7513, 0.6983], ["Hf", 0.8416, 0.3706, 0.6311], ["O", 0.5237, 0.1189, 0.3737], ["O", 0.6058, 0.6092, 0.4779], ["Hf", 0.3931, 0.4448, 0.6729], ["O", 0.1284, 0.8615, 0.3468], ["O", 0.3571, 0.6235, 0.8738], ["O", 0.7223, 0.4708, 0.4109], ["B", 0.6007, 0.0705, 0.6168], ["O", 0.9722, 0.8525, 0.5669], ["O", 0.0646, 0.4649, 0.6443], ["B", 0.8013, 0.4173, 0.3995], ["O", 0.3564, 0.2264, 0.6767], ["Hf", 0.6011, 0.0319, 0.3238], ["B", 0.2702, 0.0488, 0.8281], ["O", 0.5041, 0.5218, 0.3858], ["O", 0.4639, 0.4139, 0.613], ["O", 0.9298, 0.4953, 0.3755], ["O", 0.1246, 0.0432, 0.6278], ["Hf", 0.3352, 0.8432, 0.474], ["O", 0.1301, 0.0007, 0.8294], ["O", 0.5386, 0.1005, 0.6564], ["O", 0.3094, 0.9548, 0.8297], ["B", 0.58, 0.3046, 0.5153], ["Hf", 0.3216, 0.0275, 0.3763], ["O", 0.139, 0.7734, 0.7408], ["O", 0.7541, 0.6633, 0.6752], ["O", 0.9404, 0.8198, 0.264], ["O", 0.1022, 0.5523, 0.8956], ["O", 0.6317, 0.3077, 0.7559], ["Hf", 0.4259, 0.2493, 0.7524], ["Hf", 0.5147, 0.4986, 0.5402], ["O", 0.6826, 0.0252, 0.3891], ["O", 0.9577, 0.3659, 0.2766], ["B", 0.1748, 0.4503, 0.6401], ["O", 0.9078, 0.7177, 0.3929], ["B", 0.1562, 0.5958, 0.5025], ["B", 0.0664, 0.9915, 0.7859], ["O", 0.1435, 0.1233, 0.5321], ["Hf", 0.8588, 0.043, 0.4141], ["H", 0.3097, 0.2102, 0.3063], ["H", 0.0082, 0.8334, 0.2403], ["H", 0.9507, 0.2145, 0.2138], ["H", 0.3348, 0.8743, 0.2934], ["H", 0.673, 0.9447, 0.8502], ["H", 0.1778, 0.6441, 0.8977], ["H", 0.2827, 0.269, 0.8979], ["H", 0.0337, 0.5428, 0.9189]]}, "structure_after_r2scan": {"lattice_angstrom": [[11.424, 0.0, 0.0], [-5.712, 9.894, 0.0], [0.0, 0.0, 27.033]], "sites_fractional": [["W", 0.2576, 0.6724, 0.0623], ["Se", 0.9236, 0.3381, 0.0006], ["Se", 0.9244, 0.3393, 0.1237], ["W", 0.4234, 0.0054, 0.0626], ["Se", 0.09, 0.6741, 0.0017], ["Se", 0.0906, 0.6725, 0.1241], ["W", 0.2569, 0.1727, 0.0626], ["Se", 0.9233, 0.8393, 0.0009], ["Se", 0.923, 0.8389, 0.1248], ["W", 0.4243, 0.5051, 0.0623], ["Se", 0.0893, 0.171, 0.0007], ["Se", 0.0897, 0.172, 0.1246], ["W", 0.59, 0.8385, 0.0622], ["Se", 0.2574, 0.5047, 0.0007], ["Se", 0.2573, 0.5054, 0.124], ["W", 0.5906, 0.3387, 0.0628], ["Se", 0.2571, 0.0064, 0.0008], ["Se", 0.2573, 0.0063, 0.1245], ["W", 0.7572, 0.6722, 0.0626], ["Se", 0.4245, 0.3382, 0.0008], ["Se", 0.4238, 0.339, 0.1245], ["W", 0.923, 0.0052, 0.0628], ["Se", 0.5909, 0.672, 0.0005], ["Se", 0.5902, 0.6721, 0.1242], ["W", 0.7568, 0.1716, 0.0626], ["Se", 0.4236, 0.8392, 0.0004], ["Se", 0.4237, 0.8386, 0.1242], ["W", 0.9232, 0.5053, 0.0624], ["Se", 0.5901, 0.1721, 0.0009], ["Se", 0.5905, 0.1717, 0.1246], ["W", 0.09, 0.8406, 0.0629], ["Se", 0.7566, 0.5052, 0.0007], ["Se", 0.7575, 0.5057, 0.1245], ["W", 0.0904, 0.3383, 0.0623], ["Se", 0.7569, 0.0052, 0.0007], ["Se", 0.7557, 0.0046, 0.1245], ["O", 0.7787, 0.9644, 0.5384], ["O", 0.225, 0.3859, 0.4368], ["O", 0.0204, 0.7776, 0.6477], ["Hf", 0.7242, 0.7747, 0.7975], ["O", 0.9111, 0.9467, 0.7932], ["O", 0.3376, 0.1862, 0.823], ["Hf", 0.4551, 0.7352, 0.7344], ["B", 0.256, 0.4156, 0.7623], ["O", 0.8743, 0.5266, 0.5915], ["O", 0.5174, 0.6892, 0.8092], ["Hf", 0.0226, 0.4089, 0.3468], ["O", 0.166, 0.6039, 0.3675], ["O", 0.1126, 0.0293, 0.7448], ["O", 0.4849, 0.6891, 0.553], ["B", 0.6517, 0.7042, 0.6891], ["O", 0.0811, 0.4648, 0.5111], ["O", 0.1968, 0.908, 0.5186], ["O", 0.8975, 0.5219, 0.6976], ["O", 0.2866, 0.5538, 0.6315], ["O", 0.9245, 0.0983, 0.652], ["O", 0.6409, 0.9054, 0.3019], ["O", 0.939, 0.1927, 0.5463], ["O", 0.3376, 0.7265, 0.8012], ["O", 0.4001, 0.702, 0.4485], ["O", 0.8475, 0.1773, 0.2258], ["O", 0.2308, 0.7921, 0.6171], ["Hf", 0.3766, 0.741, 0.5965], ["O", 0.5256, 0.9314, 0.4898], ["Hf", 0.0993, 0.6798, 0.6795], ["Hf", 0.672, 0.6272, 0.411], ["O", 0.7428, 0.1594, 0.788], ["O", 0.6638, 0.3711, 0.6625], ["O", 0.6718, 0.633, 0.5767], ["O", 0.5297, 0.9348, 0.6066], ["O", 0.2532, 0.6935, 0.5343], ["O", 0.2102, 0.4063, 0.8077], ["O", 0.4113, 0.0568, 0.4715], ["Hf", 0.6086, 0.1269, 0.4455], ["Hf", 0.1174, 0.1462, 0.6889], ["O", 0.6796, 0.1868, 0.5988], ["O", 0.7406, 0.2844, 0.4027], ["O", 0.2961, 0.4101, 0.5375], ["O", 0.2582, 0.8599, 0.4104], ["O", 0.73, 0.9402, 0.8417], ["B", 0.603, 0.7904, 0.3292], ["Hf", 0.3082, 0.8761, 0.7683], ["O", 0.5235, 0.6605, 0.6714], ["Hf", 0.5805, 0.7888, 0.4894], ["O", 0.9708, 0.0193, 0.3666], ["Hf", 0.172, 0.4018, 0.8763], ["O", 0.0233, 0.149, 0.4532], ["Hf", 0.837, 0.6741, 0.6058], ["O", 0.6785, 0.7963, 0.7282], ["O", 0.5248, 0.9318, 0.7502], ["O", 0.5953, 0.3674, 0.5623], ["B", 0.8852, 0.1522, 0.6903], ["O", 0.2311, 0.1098, 0.4239], ["O", 0.7557, 0.6282, 0.7846], ["O", 0.2628, 0.3115, 0.9025], ["O", 0.1144, 0.6627, 0.4672], ["O", 0.3435, 0.0983, 0.5809], ["O", 0.7816, 0.1197, 0.4775], ["O", 0.9587, 0.2323, 0.377], ["B", 0.395, 0.6699, 0.8315], ["O", 0.3142, 0.5291, 0.7341], ["O", 0.4713, 0.7211, 0.3437], ["O", 0.9861, 0.2519, 0.8585], ["Hf", 0.4849, 0.2477, 0.6209], ["Hf", 0.1633, 0.9147, 0.5919], ["O", 0.2506, 0.1686, 0.334], ["O", 0.7333, 0.8439, 0.4388], ["B", 0.8241, 0.0946, 0.5213], ["B", 0.8349, 0.2464, 0.2656], ["O", 0.4516, 0.3056, 0.4973], ["Hf", 0.7211, 0.4967, 0.7269], ["O", 0.3836, 0.9744, 0.3036], ["Hf", 0.1423, 0.2248, 0.3879], ["Hf", 0.3431, 0.5706, 0.3885], ["Hf", 0.283, 0.1137, 0.496], ["O", 0.1659, 0.3332, 0.6555], ["O", 0.5171, 0.4516, 0.7267], ["O", 0.4054, 0.0721, 0.7447], ["O", 0.9576, 0.164, 0.7338], ["Hf", 0.0668, 0.6968, 0.3952], ["Hf", 0.127, 0.3181, 0.5022], ["O", 0.2548, 0.3054, 0.7411], ["Hf", 0.9683, 0.0379, 0.5777], ["Hf", 0.879, 0.1226, 0.8077], ["O", 0.6491, 0.2731, 0.494], ["Hf", 0.6123, 0.1305, 0.7327], ["O", 0.7018, 0.7559, 0.3439], ["O", 0.1989, 0.3981, 0.3442], ["O", 0.7122, 0.1919, 0.2885], ["Hf", 0.9195, 0.8451, 0.3363], ["O", 0.7929, 0.1949, 0.6874], ["O", 0.3128, 0.7509, 0.7002], ["Hf", 0.8267, 0.372, 0.6335], ["O", 0.4893, 0.096, 0.3797], ["O", 0.5902, 0.6074, 0.4801], ["Hf", 0.3796, 0.4419, 0.6742], ["O", 0.1076, 0.8557, 0.3438], ["O", 0.3391, 0.6031, 0.8731], ["O", 0.7035, 0.4718, 0.4112], ["B", 0.5809, 0.0673, 0.6202], ["O", 0.954, 0.8531, 0.569], ["O", 0.0484, 0.4615, 0.6456], ["B", 0.7795, 0.4156, 0.399], ["O", 0.3428, 0.2242, 0.6792], ["Hf", 0.5861, 0.0355, 0.327], ["B", 0.2543, 0.0502, 0.8307], ["O", 0.4865, 0.5246, 0.3876], ["O", 0.4459, 0.4078, 0.6141], ["O", 0.9143, 0.4961, 0.3802], ["O", 0.1089, 0.0428, 0.6301], ["Hf", 0.3227, 0.848, 0.4774], ["O", 0.1141, 0.0011, 0.8323], ["O", 0.5209, 0.0948, 0.6609], ["O", 0.2939, 0.9563, 0.8322], ["B", 0.5707, 0.3112, 0.5155], ["Hf", 0.2918, 0.0222, 0.368], ["O", 0.1252, 0.775, 0.7428], ["O", 0.7393, 0.6611, 0.6772], ["O", 0.9249, 0.8331, 0.2641], ["O", 0.0944, 0.5375, 0.9005], ["O", 0.6165, 0.3065, 0.7585], ["Hf", 0.4112, 0.2482, 0.7542], ["Hf", 0.4968, 0.4962, 0.5419], ["O", 0.6707, 0.0278, 0.3911], ["O", 0.9439, 0.3661, 0.2804], ["B", 0.159, 0.4474, 0.642], ["O", 0.8915, 0.7201, 0.3932], ["B", 0.1426, 0.598, 0.5049], ["B", 0.0489, 0.9894, 0.789], ["O", 0.1304, 0.1273, 0.535], ["Hf", 0.8448, 0.0435, 0.4166], ["H", 0.2828, 0.2183, 0.3036], ["H", 0.946, 0.7886, 0.2387], ["H", 0.9388, 0.2261, 0.2137], ["H", 0.3282, 0.9082, 0.2794], ["H", 0.6473, 0.9378, 0.8513], ["H", 0.1774, 0.6249, 0.8989], ["H", 0.3045, 0.2745, 0.8799], ["H", 0.0481, 0.5377, 0.9308]]}, "definitions": "The barrier for holes is the channel's valence edge less the insulator's, and that for electrons is the insulator's conduction edge less the channel's. By our own rule, the glass's valence edge passes over one filled level for every 20 anions, which in oxides usually puts it 0.2 to 0.7 eV under the highest, and with nitrogen can put it further. Its conduction edge passes over up to as many empty levels that are spread over fewer than ten atoms.", "run_times": ["r²SCAN and HSE06 on the channel in our DFT code, 2 runs (3 to 12 atoms): 24 to 45 s each on 16 vCPUs (AMD EPYC, Intel Xeon).", "melt, quench and vibrations of the glass with PET-MAD, 6 runs (114 atoms): 2,538 to 2,713 s each on 4 vCPUs (AMD EPYC).", "r²SCAN relaxation of the glass in our DFT code, 6 runs (114 atoms): 170 to 969 s each on 16 vCPUs (AMD EPYC, Intel Xeon).", "levels of the glass in our DFT code, once with HSE06 and twice with dielectric-dependent PBE0, 6 runs (114 atoms): 505 to 909 s each on 16 vCPUs (AMD EPYC, Intel Xeon).", "melt and quench of the film with PET-MAD, 16 runs (143 atoms): 2,099 to 2,759 s each on 4 vCPUs (AMD EPYC).", "relaxation of the sheet on the film with PET-MAD and D3, 16 runs (179 atoms): 391 to 828 s each on 4 vCPUs (AMD EPYC, Intel Xeon).", "r²SCAN+rVV10 relaxation of the stack in our DFT code, 16 runs (179 atoms): 109 to 521 s each on 16 vCPUs (AMD EPYC, Intel Xeon)."]}